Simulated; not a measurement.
{"formula": "Ta4Ir5Al", "space_group": "Pmmm", "property": "relaxed structure and formation energy", "method": {"name": "r²SCAN", "program": "dft", "known_error": "On alloys and other crystals with few anions or none in our tests, it missed measured formation enthalpies by 0.05 eV per atom and volumes by 1.5% on average. Its competing phases and elements may have used any of our builds. Put on one zero, their energies agreed within 0.13 meV per atom in nine of ten, but about one magnetic run in fifty ended in another state."}, "notes": ["A learned potential took the relaxation's first steps, and DFT finished it. No distortion of lower symmetry was looked for, except any that an order of spins or orbitals brings, so the crystal may be unstable against one.", "The values with spin–orbit coupling rest on a further run, with no atom moved. All the others leave it out.", "The hull is built from a list of measured and predicted phases of these elements, in the same method. Most of those were relaxed by a learned potential and then loosely by DFT, which in a few left the potential's cell as it was.", "In our tests the cohesive energies of 22 transition metals missed by 0.4 eV per atom on average, and a compound carries its elements' errors in proportion.", "The states at the Fermi level are averaged over about 0.1 eV.", "A label such as Ta1 counts that element's sites, in the structure's order.", "The formation energy is relative to bcc Ta, fcc Ir and fcc Al.", "Our list of phases has no other structure of this formula, so none was compared."], "values": {"formation_energy_eV_per_atom": -0.68, "energy_above_hull_meV_per_atom": 72, "cohesive_energy_eV_per_atom": 7.78, "band_gap_eV": 0.0, "states_at_fermi_level_per_eV_per_atom": 0.62, "unenhanced_sommerfeld_coefficient_mJ_per_K2_per_mol_of_atoms": 1.46, "density_g_per_cm3": 18.32, "volume_Å3_per_atom": 15.52, "magnetic_order": "none", "formation_energy_with_spin_orbit_eV_per_atom": -0.679, "band_gap_with_spin_orbit_eV": 0.0, "states_at_fermi_level_with_spin_orbit_per_eV_per_atom": 0.65, "dimensions_of_bonding": 3, "is_polar": false, "nearest_neighbours_Å": {"Ir–Al": 2.73, "Ta–Ir": 2.77}, "neighbours": {"Ta1": "8 Ir (4 at 2.77 and 4 at 2.78 Å) and 4 Ta (2 at 2.86, 1 at 2.88 and 1 at 2.94 Å) [cuboctahedron]", "Ta2": "8 Ir (4 at 2.78 and 4 at 2.79 Å), 1 Al at 2.84 Å and 3 Ta (2 at 2.86 and 1 at 2.94 Å) [cuboctahedron]", "Ir1": "8 Ta at 2.77 Å and 4 Ir (2 at 2.86 and 2 at 2.91 Å) [cuboctahedron]", "Ir2": "8 Ta (4 at 2.78 and 4 at 2.79 Å) and 4 Ir (2 at 2.86, 1 at 2.91 and 1 at 2.94 Å) [cuboctahedron]", "Ir3": "4 Al at 2.73 Å, 4 Ir (1 at 2.76, 2 at 2.86 and 1 at 2.94 Å) and 4 Ta at 2.78 Å [cuboctahedron]", "Al": "8 Ir at 2.73 Å, 2 Ta at 2.84 Å and 2 Al at 2.86 Å [cuboctahedron]"}, "lowest_mixture_of_other_formulas": [{"formula": "TaIr", "space_group": "Cmcm", "share_of_atoms": 0.6, "formation_energy_eV_per_atom": -0.652, "structure_is_by_analogy": true}, {"formula": "Ir2TaAl", "space_group": "P4/mmm", "share_of_atoms": 0.4, "formation_energy_eV_per_atom": -0.901, "structure_is_from": "Alexandria"}], "energy_above_that_mixture_meV_per_atom": 72}, "structure": {"cell": {"a": 2.859, "b": 3.759, "c": 14.441}, "sites": [["Ta", "2q", 0, 0, 0.0996], ["Ta", "2q", 0, 0, 0.3035], ["Ir", "1f", 0.5, 0.5, 0], ["Ir", "2t", 0.5, 0.5, 0.2012], ["Ir", "2t", 0.5, 0.5, 0.4046], ["Al", "1c", 0, 0, 0.5]], "relaxed_in": "r²SCAN", "before_relaxation": {"source": "a calculated one from the Alexandria database", "space_group": "Pmmm", "cell": {"a": 2.875, "b": 3.793, "c": 14.501}, "sites": [["Ta", "2q", 0, 0, 0.1002], ["Ta", "2q", 0, 0, 0.3033], ["Ir", "1f", 0.5, 0.5, 0], ["Ir", "2t", 0.5, 0.5, 0.2009], ["Ir", "2t", 0.5, 0.5, 0.4046], ["Al", "1c", 0, 0, 0.5]]}}, "notes_on_the_results": {"notes": ["The TaIr in the mixture lies 11 meV per atom below a measured form, which is in space group Pmma (COD 1523600).", "No lower state came from starting with parallel or opposed spins."]}, "run_times": {"relaxation_and_ground_state": ["The learned potential PET-MAD, first guess at the structure, which DFT may not use (10 atoms): 27 s on 4 vCPUs (AMD EPYC).", "r²SCAN single point, 9 runs (10 atoms): from 9 s (200 k-points, light settings) to 25 s (200 k-points, spin-polarised, light settings) on 4 vCPUs (Intel Xeon), summing to 2.4 min.", "r²SCAN single point, 4 runs (20 atoms, spin-polarised, light settings): from 12 s (108 k-points) to 17 s (100 k-points) on 16 vCPUs, summing to 60 s.", "r²SCAN relaxation, 2 runs (10 atoms): 12 s (594 k-points, 5 steps) and 13 s (252 k-points, 6 steps) on 16 vCPUs (AMD EPYC).", "r²SCAN single point with band energies (10 atoms, 280 k-points, bands at 274 k-points): 13 s on 16 vCPUs (AMD EPYC).", "r²SCAN single point with density of states (10 atoms, 126 k-points, 1,008-point k-mesh for the density of states): 17 s on 16 vCPUs (AMD EPYC).", "r²SCAN+SOC single point with density of states (10 atoms, 126 k-points, 1,008-point k-mesh for the density of states): 24 s on 16 vCPUs (AMD EPYC).", "Together these used 48 vCPU-minutes."]}}